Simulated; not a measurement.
{"formula": "MgCuAu3", "space_group": "C2/c", "property": "band gap", "method": {"name": "HSE06, without phonons or spin–orbit coupling", "program": "dft", "known_error": "In our tests HSE06 closed several narrow gaps, of up to 0.3 eV, and an optical one of 0.75 eV. A zero can also be false where the real crystal has a lower symmetry."}, "values": {"band_gap_eV": 0.0, "band_gap_with_spin_orbit_eV": null}, "structure": {"cell": {"a": 4.737, "b": 14.815, "c": 4.733, "beta": 102.84}, "sites": [["Mg", "4e", 0, 0.1522, 0.25], ["Cu", "4e", 0, 0.3529, 0.25], ["Au", "4e", 0, 0.5555, 0.25], ["Au", "4e", 0, 0.7492, 0.25], ["Au", "4e", 0, 0.9425, 0.25]], "relaxed_in": "r²SCAN", "starting_structure": "a calculated one from the Alexandria database"}, "ground_state": {"method": "r²SCAN", "program": "dft", "energy_above_hull_meV_per_atom": 41, "band_gap_eV": 0.0, "band_gap_with_spin_orbit_eV": 0.0, "magnetic_order": "none"}, "notes_on_the_results": {"notes": ["HSE06 with spin–orbit coupling wasn't run, since so plain a metal would have no gap with it either."]}, "run_times": {"this_property": ["HSE06 single point with band energies (10 atoms, 108 k-points, bands at 14 k-points): 26 s on 16 vCPUs (AMD EPYC)."]}}